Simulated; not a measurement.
{"formula": "Rb(H2)(SeH)", "space_group": "Pmc2_1", "property": "band gap", "method": {"name": "HSE06, without phonons or spin–orbit coupling, but for the values that name the coupling", "program": "dft", "known_error": "In our tests on crystals other than halides to which it gave 4 to 6 eV, HSE06 missed 14 measured band gaps by 0.4 eV on average, nearly always too narrow, and 28 edges of absorption by as much, either way."}, "notes": ["Coordinates of k are in the reciprocal axes of the conventional cell."], "values": {"band_gap_eV": 4.32, "gap_type": "indirect, but nearly direct", "valence_top_at": "Γ", "conduction_bottom_at": "zone-boundary point k = (0, 0.5, 0)", "least_direct_gap_eV": 4.34, "least_direct_gap_at": "zone-boundary point k = (0, 0.5, 0)", "band_gap_with_spin_orbit_eV": 4.31}, "structure": {"cell": {"a": 4.686, "b": 8.874, "c": 5.209}, "sites": [["Rb", "2a", 0, 0.1804, 0], ["H", "2b", 0.5, 0.0371, 0.3502], ["H", "2b", 0.5, 0.4059, 0.0729], ["H", "2b", 0.5, 0.4624, 0.9658], ["Se", "2b", 0.5, 0.1801, 0.4979]], "relaxed_in": "r²SCAN+rVV10", "starting_structure": "a calculated one from the Alexandria database"}, "ground_state": {"method": "r²SCAN+rVV10", "program": "dft", "energy_above_hull_meV_per_atom": 42, "band_gap_eV": 3.79, "magnetic_order": "none"}, "notes_on_the_results": {"notes": ["The gap with spin–orbit coupling is HSE06's, less the 0.01 eV that the coupling takes from the gap in r²SCAN on this structure."]}, "run_times": {"this_property": ["HSE06 single point with band energies (10 atoms, 24 k-points, bands at 6 k-points): 8 s on 16 vCPUs (Intel Xeon).", "r²SCAN single point, 2 runs (10 atoms): 5 s (48 k-points) and 10 s (180 k-points) on 4 vCPUs (Intel Xeon).", "r²SCAN single point with band energies, 2 runs (10 atoms, 48 k-points): 7 s (bands at 15 k-points) and 16 s (bands at 87 k-points) on 4 vCPUs (Intel Xeon).", "r²SCAN+SOC single point with band energies (10 atoms, 48 k-points, with a search for the band edges over many further k-points): 23 s on 16 vCPUs (Intel Xeon).", "Together these used 11 vCPU-minutes.", "Of these, the runs added for a study of the band edges with spin–orbit coupling (methods run: r²SCAN, r²SCAN+SOC) used 8.7 vCPU-minutes.", "A calculation may also rest on runs that weren't added for it."]}}